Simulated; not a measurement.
{"formula": "Ti3Al5", "space_group": "Pmmm", "property": "electric field gradients and quadrupole couplings", "method": {"name": "r²SCAN", "program": "dft", "known_error": "In our tests on 74 crystals, 83 quadrupole couplings of various elements lay typically 10% from the measured ones, and within 25% four times in five, though small ones can be far off."}, "notes": ["The gradients are for atoms at rest. Vzz is the tensor's principal value of largest size. A coupling is the size of eQVzz/h, for the isotope's tabulated quadrupole moment Q (Stone, IAEA, INDC(NDS)-0833, 2021). A site's number counts its element's sites in the structure's order."], "caution": "Some of these results are doubtful; see the notes after them.", "structure": {"cell": {"a": 3.901, "b": 4.02, "c": 8.078}, "sites": [["Ti", "1a", 0, 0, 0], ["Ti", "2s", 0.5, 0, 0.2652], ["Al", "1c", 0, 0, 0.5], ["Al", "1f", 0.5, 0.5, 0], ["Al", "1h", 0.5, 0.5, 0.5], ["Al", "2r", 0, 0.5, 0.2423]], "relaxed_in": "r²SCAN", "starting_structure": "a calculated one from the Materials Project"}, "values": {"sites": {"Ti1": {"Vzz_1e21_V_per_m2": 3.24, "asymmetry": 0.89, "isotope": "49Ti", "quadrupole_coupling_size_MHz": 19.4, "highest_NQR_line_MHz": 3.8}, "Ti2": {"Vzz_1e21_V_per_m2": 1.98, "asymmetry": 0.24, "isotope": "49Ti", "quadrupole_coupling_size_MHz": 11.8, "highest_NQR_line_MHz": 2.52}, "Al1": {"Vzz_1e21_V_per_m2": 2.26, "asymmetry": 0.8, "Vzz_axis": "along b", "isotope": "27Al", "quadrupole_coupling_size_MHz": 8.01, "highest_NQR_line_MHz": 2.19}, "Al2": {"Vzz_1e21_V_per_m2": -2.2, "asymmetry": 0.41, "Vzz_axis": "along b", "isotope": "27Al", "quadrupole_coupling_size_MHz": 7.82, "highest_NQR_line_MHz": 2.27}, "Al3": {"Vzz_1e21_V_per_m2": 2.67, "asymmetry": 0.18, "Vzz_axis": "along a", "isotope": "27Al", "quadrupole_coupling_size_MHz": 9.47, "highest_NQR_line_MHz": 2.82}, "Al4": {"Vzz_1e21_V_per_m2": -1.92, "asymmetry": 0.61, "Vzz_axis": "along b", "isotope": "27Al", "quadrupole_coupling_size_MHz": 6.79, "highest_NQR_line_MHz": 1.92}}}, "ground_state": {"method": "r²SCAN", "program": "dft", "energy_above_hull_meV_per_atom": 14, "magnetic_order": "none"}, "notes_on_the_results": {"notes": ["By Löwdin's projections, Al1's p orbital along the axis of Vzz holds 0.65 electrons, and the two across it 0.80 each on average; Al2's p orbital along the axis of Vzz holds 0.98 electrons, and the two across it 0.75 each on average; Al3's p orbital along the axis of Vzz holds 0.65 electrons, and the two across it 0.84 each on average. These counts move charge from anions to cations, so they compare only between sites with like neighbours, and to about 0.03 electron. In our tests such counts followed large changes of a gradient, but not always those of about 10%.", "At Ti1 and Ti2, a coarser mesh of k-points may change the gradient by up to a quarter, or by 0.04 × 10²¹ V/m² where it is small.", "Where the asymmetry is near 1, Vzz's sign and axis say little.", "The remaining notes are on the crystal's structure and ground state.", "Another structure of this formula, one from Alexandria in space group I4/mmm, lies 6 meV per atom below the crystal."]}, "run_times": {"this_property": ["r²SCAN single point with electric field gradients, 2 runs (8 atoms): 7 s (1,440 k-points) and 9 s (3,150 k-points) on 16 vCPUs (AMD EPYC).", "r²SCAN single point (8 atoms, 700 k-points): 19 s on 4 vCPUs (Intel Xeon).", "Together these used 5.5 vCPU-minutes."]}}